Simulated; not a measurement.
{"formula": "ScMnGa5", "space_group": "P4/mmm", "property": "magnetic ground state among collinear orders", "method": {"name": "r²SCAN", "program": "dft", "known_error": "On metals of V to Ni other than oxides and halides in our tests, it told rightly whether a magnet has a net moment or is an antiferromagnet in 82 of 96, made strong magnets' net moments 14% too large on average, and gave moments to 13 of 22 that have no magnetic order. Its competing phases and elements may have used any of our builds. Put on one zero, their energies agreed within 0.13 meV per atom in nine of ten, but about one magnetic run in fifty ended in another state."}, "notes": ["The moments are spins alone, and a site's is that within a sphere whose radius is about 0.4 of its atom's shortest bond.", "Plain r²SCAN's moments in the antiferromagnetic metals that we tested were about right where the measured ones are large, but 1 to 2 μB too high where those are about 2 μB or less. Plain r²SCAN also gives moments, small or large, to many metals that have no magnetic order."], "caution": "Some of these results are doubtful; see the notes after them.", "structure": {"cell": {"a": 4.192, "c": 6.685}, "sites": [["Sc", "1a", 0, 0, 0], ["Mn", "1b", 0, 0, 0.5], ["Ga", "1c", 0.5, 0.5, 0], ["Ga", "4i", 0, 0.5, 0.2966]], "relaxed_in": "r²SCAN", "starting_structure": "a calculated one from the Alexandria database"}, "values": {"magnetic_order": "antiferromagnetic", "kind_of_order_is_decided_in_this_method": true, "net_moment_μB_per_formula_unit": 0.0, "site_moments_μB": {"Sc": [0.2, -0.2], "Mn": [2.88, -2.88]}, "list_of_orders": [{"order": "the ground state's order (spins opposed in all of the Mn–Mn pairs at 4.15 Å and none at 6.77 Å)", "energy_meV_per_magnetic_atom": -4.3}, {"order": "parallel spins", "energy_meV_per_magnetic_atom": 0}, {"order": "spins opposed in none of the Mn–Mn pairs at 4.15 Å and half at 6.77 Å", "energy_meV_per_magnetic_atom": 5.7}, {"order": "spins opposed in none of the Mn–Mn pairs at 4.15 Å and all at 6.77 Å", "energy_meV_per_magnetic_atom": 20}]}, "ground_state": {"method": "r²SCAN", "program": "dft", "energy_above_hull_meV_per_atom": 14}, "notes_on_the_results": {"notes": ["By their coarse meshes of k-points, the list's energies can be several meV off.", "Spins are opposed in all of the Mn–Mn pairs at 4.19 Å and in none at 5.93 Å. The spins form alternating (110) layers, 3.0 Å apart.", "This is the lowest state found from eight collinear starts. The list's distances and energies, per Mn, are from rougher runs with fewer k-points, on the structure relaxed from parallel spins. With the two compared states relaxed and with the full k-points, this state lies 36 meV per Mn below parallel spins. The list leaves out further states, from +35 up.", "This order ends lower than in the list, after a relaxation that strains the crystal by up to 1.3%."]}}